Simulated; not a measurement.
{"material": "amorphous SiO₂/largely crystalline HfO₂ with an oxide layer of 50% Ce and 50% Po", "family": "dipole layers between amorphous silica and largely crystalline hafnia", "design": {"dopant": "Ce", "codopant": "Po", "share": 50}, "added_cations_1e14_per_cm2": {"Ce": 3.63, "Po": 3.63}, "method": "Learned potentials made this structure. NEP89 quenched the two films, and PET-MAD relaxed them, and then, with every mass set to 25 u, melted the middle of the stack at 5000 K, held it at 3200 K for 4.5 ps, cooled it to 1400 K in 9 ps and then to 100 K, and relaxed it. r²SCAN at 500 eV (PAW, Γ point, dipole correction) then relaxed it for up to 12 steps, towards 0.12 eV/Å. Atoms tagged 0 stayed where the potentials put them, and those tagged 2 moved as one body. The undoped stacks' and crystalline oxides' values were calculated beforehand in the DFT code, with the same PAW files. A threshold shift is the vacuum step of a blank, which is the same stack with a layer of HfO₂, less this stack's.", "check_against_measurements": "This method missed its check: for six elements, differences between mean shifts were 0.32 V off, where 0.25 was allowed and predicting no change gives 0.44. That supports a large change's direction, and not its size. The other quantities are unchecked. No measured shift was compared for Ce. No measured shift was compared for Po.", "limits": "There is no silicon channel, gate metal or fixed charge, and the layer was put at the interface by hand. The potentials have no explicit long-range electrostatics. PET-MAD's energies favour large dipoles more than r²SCAN's do, so it probably exaggerates differences between layers. The slab's free faces can set its gap. The melt's height is fixed by an assumed volume for each oxide, which the added thickness mostly repeats.", "note": "This is one small glass. Its step scatters from glass to glass by 0.6 to 1.2 V, depending on the layer, so only the mean of many is a prediction. A state's shares are as the DFT code divides it among the atoms, and another division would give other shares.", "zero_of_the_shifts": "The blank only adds HfO₂ to HfO₂, which should shift nothing, yet its vacuum step lies 0.26 ± 0.05 V from that of the stack with no layer, for an unknown cause. So the zero of these shifts is unsure by about that much, and those from the blank were mostly more negative than the measured ones.", "threshold_shift_of_all_cells_V": {"mean": -0.741, "standard_error": 0.06, "cells": 122, "mean_from_the_stack_with_no_layer": -0.474}, "r2SCAN": {"vacuum_step_hafnia_less_silica_eV": 0.047, "slab_gap_eV": 1.164, "highest_filled_state_shares": {"Si": 0.0, "O": 0.95, "Hf": 0.05, "Po": 0.0, "Ce": 0.0}, "lowest_empty_state_shares": {"Si": 0.0, "O": 0.03, "Hf": 0.0, "Po": 0.0, "Ce": 0.97}, "threshold_shift_V": -1.295, "largest_force_left_eV_per_angstrom": 0.112, "dopants": {"Ce": {"effective_coordination_number": 4.38, "oxygen_bond_angstrom": 2.178, "share_of_its_oxygens_on_Si": 0.45, "share_of_its_oxygens_on_Hf": 0.55}, "Po": {"effective_coordination_number": 3.39, "oxygen_bond_angstrom": 2.038, "share_of_its_oxygens_on_Si": 0.5, "share_of_its_oxygens_on_Hf": 0.36}}, "Si_O_Si_bridges": 39, "oxygens_on_one_Si": 18, "O_O_bonds": 0}, "structure_from_the_learned_potentials": {"cell_angstrom": [10.5, 10.5, 29.0], "elements": "Si O O O O O O Si O Si O O Si O Si Si O O O O O O O Si O Si Si Si O Si O O Si O Si O O O Si Si O O O O O O Si Si O O O O O O Si Si O O O O O Si Si O O O O Si O Si O Si Hf O O Hf O O Hf Hf Hf O O Hf O O Hf O O O O O O Hf Hf O O Hf O O O O O O O O Hf O O Hf O O Hf Hf O O Hf O O O O O O Hf O Hf O O O Hf O O O Hf Hf Hf Hf O O O O O Hf Hf Po O O Po Ce O O Ce O Ce O O Ce O O O O O Po O O O O Po", "tags": "111010101010111010011001010101100011111010010110000111001101001101000001211112221112221121212212111211121112221221221211222121111212212121212222111111111111111111111111", "positions_angstrom": [[7.246, 3.991, 11.466], [3.385, 9.971, 10.59], [10.47, 1.002, 11.541], [4.388, 4.452, 5.889], [3.013, 3.89, 16.358], [7.135, 4.186, 5.822], [9.59, 3.91, 17.139], [8.097, 5.47, 6.197], [5.672, 4.19, 11.142], [2.338, 1.19, 5.633], [6.426, 1.522, 9.59], [5.652, 2.505, 7.266], [5.73, 7.331, 9.403], [7.112, 6.551, 9.632], [0.183, 10.122, 12.453], [0.326, 8.301, 8.258], [8.184, 7.966, 11.592], [5.387, 7.601, 7.866], [7.51, 8.94, 6.8], [3.032, 4.454, 11.331], [1.347, 6.334, 11.996], [2.685, 3.723, 7.601], [7.8, 0.941, 7.39], [0.934, 2.22, 11.056], [9.202, 10.196, 5.244], [6.518, 1.255, 11.17], [0.176, 9.542, 5.576], [9.459, 7.846, 10.589], [9.549, 5.746, 5.496], [3.559, 1.033, 10.733], [7.945, 8.533, 16.716], [5.148, 8.707, 5.605], [6.307, 1.23, 8.038], [0.181, 9.492, 7.19], [1.679, 4.777, 12.167], [7.622, 4.922, 12.697], [9.423, 8.516, 9.114], [6.922, 3.514, 14.883], [8.362, 5.557, 9.347], [5.132, 10.328, 5.861], [1.716, 9.832, 12.832], [1.743, 5.409, 5.661], [5.978, 4.854, 8.103], [1.869, 4.4, 13.771], [0.517, 6.892, 7.468], [3.573, 1.883, 9.293], [7.61, 4.916, 14.343], [0.481, 6.482, 5.894], [0.49, 7.967, 5.108], [2.345, 2.781, 5.176], [3.814, 0.568, 5.316], [4.414, 6.577, 10.049], [1.521, 8.28, 9.343], [9.594, 6.268, 10.176], [2.765, 4.144, 6.031], [6.256, 7.944, 6.536], [8.139, 4.166, 10.143], [6.284, 8.594, 13.083], [8.501, 5.274, 7.773], [4.943, 1.236, 11.648], [6.557, 0.323, 5.198], [7.849, 10.387, 6.129], [6.844, 8.867, 11.613], [3.518, 7.128, 16.04], [1.267, 0.123, 5.004], [1.051, 2.402, 9.415], [5.297, 0.058, 7.487], [2.272, 2.344, 8.346], [1.971, 1.234, 7.217], [5.749, 4.013, 6.712], [7.004, 6.656, 5.917], [6.34, 8.871, 16.97], [9.874, 2.233, 23.561], [1.576, 9.372, 18.303], [7.041, 3.908, 20.386], [0.543, 5.808, 19.797], [9.36, 1.866, 19.141], [3.476, 3.982, 23.988], [2.034, 7.481, 22.466], [4.625, 5.73, 23.554], [3.178, 3.889, 18.467], [5.613, 8.794, 15.55], [4.421, 5.543, 18.202], [9.872, 5.732, 23.57], [5.874, 5.731, 21.969], [5.916, 0.48, 23.935], [0.558, 2.446, 19.915], [1.879, 4.04, 20.3], [8.725, 7.484, 23.996], [6.547, 0.69, 14.197], [8.728, 0.489, 23.996], [1.494, 0.493, 20.324], [8.726, 3.981, 23.991], [4.623, 9.228, 23.56], [0.423, 9.076, 19.866], [0.624, 9.226, 21.984], [8.468, 0.938, 16.323], [8.316, 3.804, 18.709], [9.527, 10.107, 13.592], [0.667, 3.984, 23.934], [7.071, 7.59, 20.337], [1.764, 5.506, 18.193], [6.944, 6.333, 14.798], [3.152, 9.229, 22.172], [1.753, 7.479, 20.263], [4.484, 7.432, 20.085], [4.806, 7.003, 14.603], [8.404, 2.234, 22.172], [0.668, 0.482, 23.934], [7.29, 7.483, 22.463], [4.218, 2.076, 18.32], [3.476, 7.48, 23.987], [9.875, 9.232, 23.571], [5.7, 5.739, 19.791], [8.403, 9.235, 22.185], [3.148, 5.731, 22.171], [8.094, 0.609, 18.278], [0.631, 2.231, 21.979], [4.564, 3.947, 20.035], [4.076, 9.367, 18.25], [0.622, 5.735, 21.982], [3.155, 2.23, 22.178], [5.917, 3.987, 23.935], [5.612, 2.173, 19.853], [3.477, 0.479, 23.991], [5.526, 9.195, 19.823], [6.949, 2.38, 18.293], [1.741, 2.22, 18.361], [9.732, 7.349, 20.1], [7.29, 0.484, 22.468], [6.311, 10.21, 17.871], [8.402, 5.734, 22.181], [5.916, 7.477, 23.93], [8.289, 7.472, 18.63], [7.287, 3.984, 22.462], [2.937, 0.487, 18.749], [4.623, 2.231, 23.567], [0.001, 8.734, 11.493], [5.877, 2.237, 21.984], [9.842, 4.195, 19.986], [0.666, 7.483, 23.944], [5.877, 9.227, 21.977], [2.038, 3.98, 22.462], [2.04, 0.48, 22.464], [4.358, 4.551, 9.682], [9.84, 7.264, 15.056], [2.416, 1.781, 11.598], [8.155, 1.794, 14.538], [4.489, 10.236, 13.915], [4.615, 5.121, 14.108], [6.994, 0.445, 20.246], [2.394, 8.165, 11.375], [7.396, 5.604, 18.517], [8.334, 8.354, 14.495], [3.765, 8.048, 13.259], [6.07, 7.764, 18.106], [3.2, 7.396, 18.121], [9.189, 4.751, 14.679], [4.349, 0.417, 20.231], [7.312, 10.409, 11.454], [9.902, 6.465, 17.826], [7.364, 2.419, 11.912], [0.049, 5.399, 16.145], [0.545, 3.666, 11.67], [5.874, 8.641, 10.338], [3.585, 0.875, 15.089], [9.15, 9.484, 18.91], [3.553, 3.473, 14.536]]}, "structure_after_r2SCAN": {"cell_angstrom": [10.5, 10.5, 29.0], "elements": "Si O O O O O O Si O Si O O Si O Si Si O O O O O O O Si O Si Si Si O Si O O Si O Si O O O Si Si O O O O O O Si Si O O O O O O Si Si O O O O O Si Si O O O O Si O Si O Si Hf O O Hf O O Hf Hf Hf O O Hf O O Hf O O O O O O Hf Hf O O Hf O O O O O O O O Hf O O Hf O O Hf Hf O O Hf O O O O O O Hf O Hf O O O Hf O O O Hf Hf Hf Hf O O O O O Hf Hf Po O O Po Ce O O Ce O Ce O O Ce O O O O O Po O O O O Po", "tags": "111010101010111010011001010101100011111010010110000111001101001101000001211112221112221121212212111211121112221221221211222121111212212121212222111111111111111111111111", "positions_angstrom": [[7.16, 4.038, 11.424], [3.36, 10.025, 10.55], [10.445, 1.032, 11.482], [4.388, 4.452, 5.889], [3.003, 4.113, 16.239], [7.135, 4.186, 5.822], [9.406, 4.056, 16.94], [8.097, 5.47, 6.197], [5.59, 4.125, 11.039], [2.338, 1.19, 5.633], [6.425, 1.48, 9.595], [5.652, 2.505, 7.266], [5.74, 7.391, 9.412], [7.112, 6.59, 9.615], [0.157, 10.179, 12.421], [0.326, 8.301, 8.258], [8.176, 8.021, 11.572], [5.387, 7.601, 7.866], [7.51, 8.94, 6.8], [2.917, 4.52, 11.16], [1.315, 6.361, 12.048], [2.685, 3.723, 7.601], [7.8, 0.941, 7.39], [0.905, 2.258, 11.025], [9.202, 10.196, 5.244], [6.486, 1.293, 11.191], [0.176, 9.542, 5.576], [9.454, 7.874, 10.58], [9.549, 5.746, 5.496], [3.534, 1.079, 10.717], [7.863, 8.65, 16.616], [5.148, 8.707, 5.605], [6.307, 1.23, 8.038], [0.181, 9.492, 7.19], [1.633, 4.792, 12.121], [7.46, 5.034, 12.621], [9.417, 8.525, 9.098], [6.914, 3.682, 14.868], [8.353, 5.583, 9.342], [5.132, 10.328, 5.861], [1.686, 9.917, 12.825], [1.743, 5.409, 5.661], [5.978, 4.854, 8.103], [1.903, 4.296, 13.672], [0.517, 6.892, 7.468], [3.579, 1.944, 9.288], [7.591, 5.064, 14.265], [0.481, 6.482, 5.894], [0.49, 7.967, 5.108], [2.345, 2.781, 5.176], [3.814, 0.568, 5.316], [4.451, 6.637, 10.085], [1.519, 8.281, 9.331], [9.586, 6.292, 10.177], [2.765, 4.144, 6.031], [6.256, 7.944, 6.536], [8.096, 4.2, 10.13], [6.252, 8.586, 13.072], [8.501, 5.274, 7.773], [4.905, 1.291, 11.639], [6.557, 0.323, 5.198], [7.849, 10.387, 6.129], [6.828, 8.91, 11.627], [3.534, 7.29, 15.878], [1.267, 0.123, 5.004], [1.034, 2.411, 9.382], [5.297, 0.058, 7.487], [2.272, 2.344, 8.346], [1.971, 1.234, 7.217], [5.749, 4.013, 6.712], [7.004, 6.656, 5.917], [6.264, 9.03, 16.879], [9.79, 2.433, 23.448], [1.487, 9.558, 18.176], [6.956, 4.092, 20.266], [0.473, 5.998, 19.693], [9.293, 2.069, 19.019], [3.392, 4.182, 23.874], [1.949, 7.681, 22.352], [4.54, 5.93, 23.44], [3.109, 4.086, 18.367], [5.543, 9.0, 15.454], [4.33, 5.747, 18.111], [9.788, 5.932, 23.456], [5.79, 5.931, 21.855], [5.832, 0.68, 23.822], [0.486, 2.642, 19.804], [1.801, 4.239, 20.181], [8.64, 7.684, 23.883], [6.37, 0.939, 14.146], [8.643, 0.689, 23.882], [1.417, 0.686, 20.196], [8.641, 4.181, 23.878], [4.538, 9.428, 23.446], [0.353, 9.266, 19.757], [0.539, 9.426, 21.871], [8.36, 1.031, 16.249], [8.214, 3.989, 18.601], [9.498, 10.175, 13.544], [0.583, 4.184, 23.82], [6.981, 7.794, 20.212], [1.666, 5.674, 18.045], [6.929, 6.466, 14.766], [3.067, 9.429, 22.058], [1.677, 7.675, 20.12], [4.385, 7.646, 19.971], [4.836, 7.155, 14.472], [8.319, 2.434, 22.058], [0.583, 0.682, 23.821], [7.205, 7.683, 22.349], [4.144, 2.274, 18.204], [3.391, 7.68, 23.873], [9.79, 9.432, 23.458], [5.61, 5.952, 19.683], [8.318, 9.435, 22.071], [3.064, 5.931, 22.057], [8.008, 0.782, 18.262], [0.546, 2.431, 21.865], [4.478, 4.144, 19.933], [3.998, 9.579, 18.112], [0.538, 5.935, 21.869], [3.07, 2.43, 22.064], [5.832, 4.187, 23.821], [5.524, 2.38, 19.75], [3.392, 0.679, 23.877], [5.427, 9.385, 19.725], [6.86, 2.553, 18.184], [1.656, 2.424, 18.237], [9.653, 7.527, 19.996], [7.206, 0.684, 22.354], [6.26, 10.36, 17.783], [8.317, 5.934, 22.068], [5.831, 7.677, 23.817], [8.223, 7.634, 18.541], [7.203, 4.184, 22.349], [2.856, 0.684, 18.627], [4.538, 2.431, 23.453], [-0.009, 8.78, 11.472], [5.792, 2.437, 21.87], [9.771, 4.391, 19.823], [0.582, 7.683, 23.83], [5.793, 9.427, 21.864], [1.954, 4.18, 22.348], [1.955, 0.68, 22.35], [4.307, 4.649, 9.636], [9.944, 7.469, 15.056], [2.393, 1.84, 11.576], [8.031, 1.928, 14.533], [4.34, 10.386, 13.922], [4.559, 5.31, 13.89], [6.924, 0.65, 20.136], [2.364, 8.207, 11.402], [7.308, 5.791, 18.416], [8.38, 8.433, 14.476], [3.752, 8.222, 13.15], [5.959, 7.916, 17.988], [3.108, 7.607, 17.994], [9.185, 5.014, 14.492], [4.265, 0.614, 20.112], [7.274, 10.462, 11.553], [9.83, 6.614, 17.713], [7.323, 2.483, 11.897], [-0.006, 5.52, 16.094], [0.483, 3.701, 11.613], [5.911, 8.722, 10.306], [3.398, 1.094, 14.992], [9.079, 9.652, 18.804], [3.646, 3.622, 14.486]]}, "run_times": ["melt and quench of 2 cells with the learned potential PET-MAD, 64 runs (168 atoms): 2,161 to 6,933 s each on 4 vCPUs (AMD EPYC, Intel Xeon).", "r²SCAN relaxation, 127 runs (168 atoms): 713 to 6,654 s each on 16 vCPUs (AMD EPYC, Intel Xeon).", "HSE06 single point, 4 runs (168 atoms): 959 to 1,657 s each on 16 vCPUs (AMD EPYC, Intel Xeon).", "r²SCAN relaxation, with no result as it passed its time limit: 21,604 s on 16 vCPUs (Intel Xeon)."]}